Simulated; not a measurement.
{"material": "ZrO2 with Y on 12.5% of the cation sites and compensating vacancies on 3.12% of the O sites, as a (111) film at +2% biaxial strain", "series": ["ZrO2 with 2n Y on cation sites and n anion vacancies, in a cell of 32 formula units, as a (111) film at +2% strain: the number n changes", "Fluorite oxides with 4 Y on cation sites and 2 anion vacancies, in a cell of 32 formula units, as a (111) film at +2% strain: the host changes", "ZrO2 with 4 X on cation sites and 2 anion vacancies, in a cell of 32 formula units, as a (111) film at +2% strain: the element X changes", "ZrO2 with 4 Y on cation sites and 2 anion vacancies, in a cell of 32 formula units, as a (111) film: the strain changes"], "method": "Plane-wave PAW DFT in our DFT code, with static nuclei, in a neutral periodic cell of 32 formula units, Zr28Y4O62. Structures were searched with the learned potential PET-MAD, which also proposed the steps, and relaxed on r²SCAN+rVV10's forces at the k-point (¼, ¼, ¼). Values in r²SCAN, PBEsol and LDA are each relaxed again in that functional, on its own lattice, and HSE06's are single points on the r²SCAN+rVV10 structures. Energies, gaps and charges are taken on four k-points that include Γ, after a search for lower electronic states, which also tries spin in the main method, and in the others if the gap is narrow. A gap is between the last filled and the first empty level there, a defect's included. The smooth cutoff is centred at 570 eV, or 510 eV in HSE06. The film is a bulk cell with no surfaces, whose plane is held at this strain from the same composition's stress-free polar phase (positive is tensile). It can stretch and shear out of that plane. The polar phase's long axis is a, its polar and spacer layers alternate along b, and its polar axis is c. Space groups are those of the pure oxides. The starting state was tested for a plateau by relaxing its atoms further, towards 0.001 eV/Å, and then its cell if they moved, and any fall of over 0.5 meV per formula unit was kept. The reversed states and any minimum on a route weren't tested so. The cations are in one fixed quasi-random arrangement. Coordinations are Hoppe's effective ones, with their weighted bond lengths. The dopants' and vacancies' sites aren't searched again in the reversed state, so it can differ in energy. Uniform reversal is a climbing elastic band on which the rows of anions along c are held in step, as is the ions' net shift along a and b. The atoms are otherwise free. A barrier is its top over the starting state. That top wasn't tested for a second unstable direction, so a lower way may lie beside it. The polarisation is half the charge that a reversal moves along c, by Berry phases. Those phases, and the images' and the reversed state's energies, are at (¼, ¼, ¼). The steepest slope is the field along c at which the band's own path would run downhill throughout. Nothing is relaxed in a field, so it only estimates the intrinsic coercive field. Real films switch by nuclei and moving walls, at lower fields.", "known_errors": ["The checks against measurements give mean differences, for r²SCAN+rVV10 unless another method is named. Our marks were set beforehand. A value's is in brackets, and changes between compositions or stresses have to be within 50% of their size, with 80% going the right way.", "The polarisation by the tetragonal route, against spontaneous ones inferred from Y-doped HfO2 films: 12% off on 3 values (mark 20%). This met our marks.", "That polarisation, against √3 times the remanent one of (111) HfO2 films with Ce, Y or Zr: 2.1 times as large on 5 values (mark 20%); the changes are 46% off; 2 of 2 go the right way. This missed our marks. A remanent value counts only the part of a film that is polar and switches.", "The steepest slope of a uniform reversal's energy against its polarisation, on the route where it's least, against the coercive fields along c of (111) HfO2 films with Ce, Y or Zr: 7.7 times as large on 5 values (mark 50%). This missed our marks. Films switch by nuclei and moving walls.", "Barriers have no measured values. Other dopants weren't checked, nor the effects of vacancies or strain.", "VASP's r²SCAN+rVV10 differs by 4% on 22 barriers (of 74 meV per formula unit on average).", "In undoped crystals, on 24 barriers (of 106 meV per formula unit on average), the differences from the RPA are 5% for r²SCAN+rVV10, 7% for r²SCAN, 5% for PBEsol, 9% for LDA and 12% for HSE06.", "The free path is searched twice, the second time harder, and the lower sound one is kept. ", "Our DFT code warns that the Berry phases' mesh is coarse, but 2×2×4 k-points changed 15 polarisations by 0.3% at most.", "Another quasi-random arrangement of the dopants changed 48 uniform barriers by 11% on average, and 37 meV per formula unit at most."], "doubts": ["Some of these results are doubtful; see the notes after them."], "starting_state": {"r²SCAN+rVV10": {"a_b_c_A": [5.317, 5.148, 5.182], "angles_deg": [91.4, 91.6, 91.4], "volume_per_cation_site_A3": 35.42, "by_element": {"Y": {"coordination": 6.9, "bond_A": 2.313, "bader_charge_e": 2.26}, "Zr": {"coordination": 6.3, "bond_A": 2.142, "bader_charge_e": 2.68}, "O": {"coordination": 3.3, "bond_A": 2.157, "bader_charge_e": -1.36}}, "mean_anion_shifts_from_fluorite_A": {"tetragonal_along_a": 0.316, "polar_along_c": 0.208, "antipolar_along_c": 0.201}, "mean_stress_in_the_plane_GPa": 5.5}, "gap_eV": {"r²SCAN+rVV10": 3.93, "HSE06": 5.02}}, "uniform_reversal": {"by the tetragonal structure": {"motion": "The threefold oxygens go back through their fluorite sites, and the same layers end polar.", "no_band_to_a_reversed_state": "In r²SCAN+rVV10 the reversed state relaxed to a structure nearer to the tetragonal phase. It ended 0.26 Å rms from the pure tetragonal phase, with 0 atoms over 0.7 Å from its sites, and 11% of the way to the antipolar phase.", "barrier_to_the_tetragonal_phase_meV_per_formula_unit": {"r²SCAN+rVV10": 1.5, "HSE06": 1.9}, "r²SCAN+rVV10": {"tetragonal_minimum": "a distorted one, in which only 24% of the Hf and Zr that could have eight bonds keep them", "anions'_mean_travel_against_the_cations_A": 0.198, "effective_charge_of_an_anion_over_that_travel_e": -2.01, "images": {"charge_switched_uC_per_cm2": [0.0, 6.4, 12.1, 19.2, 26.9, 32.4, 34.9], "energy_meV_per_formula_unit": [0.0, 1.4, -0.4, -10.2, -25.3, -36.0, -40.2], "largest_force_left_eV_per_A": 0.04}}, "top": {"r²SCAN+rVV10": {"a_b_c_A": [5.304, 5.151, 5.173], "angles_deg": [91.5, 91.8, 91.5], "volume_per_cation_site_A3": 35.29, "by_element": {"Y": {"coordination": 6.9, "bond_A": 2.313, "bader_charge_e": 2.26}, "Zr": {"coordination": 6.2, "bond_A": 2.138, "bader_charge_e": 2.68}, "O": {"coordination": 3.2, "bond_A": 2.153, "bader_charge_e": -1.36}}, "mean_anion_shifts_from_fluorite_A": {"tetragonal_along_a": 0.3, "polar_along_c": 0.168, "antipolar_along_c": 0.156}, "mean_stress_in_the_plane_GPa": 4.8}, "gap_eV": {"r²SCAN+rVV10": 4.05, "HSE06": 5.14}}}, "with the layers changing roles": {"motion": "The spacer layers turn polar as the polar ones turn into spacers. Halfway is the Pbcn structure, or the tetragonal one where the antipolar shift vanishes.", "no_band_to_a_reversed_state": "In r²SCAN+rVV10 the reversed state relaxed to a structure nearer to the tetragonal phase. It ended 0.26 Å rms from the pure tetragonal phase, with 0 atoms over 0.7 Å from its sites, and 11% of the way to the antipolar phase."}, "across the cation planes": {"motion": "The threefold oxygens go on through a plane of cations, by the Pbcm structure. That moves charge the opposite way to the other two routes.", "no_band_to_a_reversed_state": "In r²SCAN+rVV10 the reversed state relaxed to a structure nearer to the tetragonal phase. It ended 0.27 Å rms from the pure tetragonal phase, with 2 atoms over 0.7 Å from its sites, and 18% of the way to the polar phase."}}, "notes_on_the_results": {"doubts": ["The cell that is listed as the polar phase is strongly distorted, and lies 28% of the way to the tetragonal phase. The other energies count from it.", "Of two searches for the stress-free polar phase, before any neutral vacancy was added, the less distorted cell was kept, which lay 15% of the way to another phase or variant. The other, at 28%, was 20 meV per formula unit lower in r²SCAN+rVV10.", "In LDA, the polar phase relaxed to a structure nearer to the tetragonal phase. It ended 0.21 Å rms from the pure tetragonal phase, with 0 atoms over 0.7 Å from its sites, and 12% of the way to the polar phase."]}, "run_times": ["tighter r²SCAN+rVV10 relaxations of the phases in our DFT code, 6 runs (94 atoms): 41 to 101 s each on 8 vCPUs (AMD EPYC 9755, Intel Xeon).", "one route's r²SCAN+rVV10 relaxations and elastic bands in our DFT code, with starts and steps from PET-MAD, 3 runs (94 atoms): 313 to 762 s each on 8 vCPUs (AMD EPYC 9755).", "r²SCAN+rVV10 single points in our DFT code, with a search for lower electronic states and Bader charges (94 atoms): 835 s on 8 vCPUs (AMD EPYC 9755).", "the phases, bands and saddle relaxed again in r²SCAN, in our DFT code, with steps from PET-MAD (94 atoms): 331 s on 8 vCPUs (AMD EPYC 9755).", "tighter r²SCAN relaxations of the phases in our DFT code (94 atoms): 244 s on 8 vCPUs (AMD EPYC 9755).", "r²SCAN single points in our DFT code, with a search for lower electronic states (94 atoms): 463 s on 8 vCPUs (AMD EPYC 9755).", "the phases, bands and saddle relaxed again in PBEsol, in our DFT code, with steps from PET-MAD (94 atoms): 241 s on 8 vCPUs (AMD EPYC 9755).", "tighter PBEsol relaxations of the phases in our DFT code (94 atoms): 183 s on 8 vCPUs (AMD EPYC 9755).", "PBEsol single points in our DFT code, with a search for lower electronic states (94 atoms): 83 s on 8 vCPUs (AMD EPYC 9755).", "the phases, bands and saddle relaxed again in LDA, in our DFT code, with steps from PET-MAD (94 atoms): 384 s on 8 vCPUs (AMD EPYC 9755).", "tighter LDA relaxations of the phases in our DFT code (94 atoms): 141 s on 8 vCPUs (AMD EPYC 9755).", "LDA single points in our DFT code, with a search for lower electronic states (94 atoms): 42 s on 8 vCPUs (AMD EPYC 9755).", "HSE06 single points in our DFT code, with a search for lower electronic states (94 atoms): 42 s on one H100.", "r²SCAN+rVV10 single points in our DFT code, with a search for lower electronic states and Berry phases (94 atoms): 309 s on 8 vCPUs (AMD EPYC 9755)."]}